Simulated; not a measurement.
{"step": "MoCl5* → MoCl4* + Cl*", "face": "tetragonal MoSi₂(110)", "about": "Part of a network of reactions for the thermal atomic layer deposition of MoSi2 on itself. The slab was cut from the crystal at rev-vdW-DF2's lattice (a = 3.215, c = 7.867 Å), and is 6.8 Å thick, with its lowest 50% of atoms held and Mo and Si outermost. In rev-vdW-DF2 its surface energy is 8% above that of the lowest face that was tried, (112), at chemical potentials midway between those of the film's equilibria with its two neighbouring solids. In rev-vdW-DF2's tests of this slab with Cl, CO and an adatom, a finer k-mesh than the energies' moved an energy of adsorption by up to 0.005 eV (0.2%), a wider cell (where the site was the same) by 0.007 eV (0.3%), and more held layers by 0.04 eV (2.1%), where the percentages are of those energies' mean size. The film is taken to be this form of the crystal, though it may grow in another, or be amorphous.", "method": "Plane-wave PAW DFT in our DFT code. rev-vdW-DF2 made the structures and vibrations, from starts that learned potentials proposed, and r²SCAN+rVV10, optB88-vdW and RPBE are single points on those structures. optB88-vdW is close kin to rev-vdW-DF2, so their agreement shows little, and RPBE has no dispersion, so it binds large fragments too weakly. A star marks what is adsorbed. Each fragment is alone in its cell on a clean face, where a film that grows is crowded and rough. Energies are electronic, with no zero-point energy unless they say so. The slab is Mo28Si56, with its lowest 42 atoms held, in a cell of 1.25 nm² by 25 Å, with a dipole correction. Its k-mesh is 2×2 shifted for structures and 3×3 for energies, which are extrapolated from a Gaussian smearing of 0.2 eV. Each energy had a search for lower electronic states. rev-vdW-DF2's also tested for a magnet, and the other methods have spin only where it found one. Wavenumbers are with the slab held still, so by the reduced mass the stretch of a bond to one of its atoms is too low, by up to about half where that atom is much the lighter. Reactants and products are each at their lowest found, and apart, from runs that aren't among those timed here. For a metal complex that any cycle doses, a whole silane, H2, O2, O3 and N2O, that is only among the forms in which it lands from the gas. Free molecules and solids were relaxed in rev-vdW-DF2 too, in cells and meshes of their own, and each method has one cutoff for them and the slab. Atoms count as bonded within 1.22 times the sum of their covalent radii plus 0.1 Å, and hollows of different stacking aren't told apart.", "search": "The learned potential PET-MAD began 18 scans and 40 guesses with the bonds half made, and refined the lowest, which it also tried at 24 other places. Another learned potential climbed from 32 copies of the lowest tops. DFT tried 1 of the lowest paths, and a lower one may exist. Moves between sites and conformers are taken to be faster than the step. One calculator jumped between all these structures, which is the likely cause of any warning on its trajectory's energy.", "known_errors": ["Against 15 barriers of small molecules on Ru, Rh, Ir and NiAl, derived from measurements (three are those of functionals that match molecular beams, one of them RPBE), the mean absolute error was 0.41 eV (46% of the mean size) in rev-vdW-DF2, 0.50 (55%) in r²SCAN+rVV10, 0.35 (39%) in optB88-vdW and 0.16 (18%) in RPBE. On average rev-vdW-DF2 put the 7 from the gas 0.56 eV (77%) too low, the 5 splittings on the surface 0.29 eV (31%) too low and the 3 recombinations 0.28 eV (22%) too high. In rev-vdW-DF2, 29 differences between them of over 0.2 eV (0.87 on average) were 58% off, and 86% had the right sign. So rev-vdW-DF2 missed our pass mark (0.2 eV and 25%, with differences under 50% off and 85% right in sign). RPBE met it. Trends between faces are barely tested. No measured case had a halogen, a precursor or a large ligand, or was on Mo or a silicide.", "In all 26 whole reactions that were checked against tabulated enthalpies (of metal halides, carbonyls and RuO₄), all four methods put the way from the gaseous precursor to the film too far uphill, by a mean 1.6 to 1.9 eV a molecule (47% to 57% of the mean size). Their spread doesn't show this error, and how it's shared among the steps is unknown.", "A random 162 steps were searched again on PET-MAD alone, about three times as hard and from another seed. In rev-vdW-DF2 its top was over 0.1 eV lower (about 14% of a typical barrier) in 24, and that much higher in 11. Only 10 of the lower ones were converged saddles that lead to the products, and those were at most 0.5 eV lower.", "As a test of the program alone, VASP made r²SCAN+rVV10 single points on the same structures for 1099 steps of smaller fragments without spin. Its barriers differed from our DFT code's by a mean 0.004 eV (0.6% of their mean size), and by at most 0.03."], "outcome": "The top is a saddle that was converged on DFT's forces, with a negative curvature along its mode. DFT relaxations from its two sides gave the structures before and after it. Those could stop at 0.05 eV/Å, so either may be a shelf and no true minimum.", "top_above_the_reactants_eV": {"rev-vdW-DF2": 0.42, "r²SCAN+rVV10": 0.41, "optB88-vdW": 0.39, "RPBE": 0.3, "range": "0.12 eV, 32% of their mean size (0.03 eV without RPBE)"}, "top_above_the_free_molecule_eV": {"rev-vdW-DF2": -5.38, "r²SCAN+rVV10": -5.63, "optB88-vdW": -5.34, "RPBE": -3.51, "range": "2.12 eV, 43% of their mean size (0.29 eV without RPBE)", "signs": "agree"}, "reaction_energy_eV": {"rev-vdW-DF2": -0.53, "r²SCAN+rVV10": -0.57, "optB88-vdW": -0.55, "RPBE": -0.53, "range": "0.04 eV, 7% of their mean size (0.04 eV without RPBE)", "signs": "agree"}, "rates": {"about": "By transition-state theory, at kT/h over the highest in free energy of the top and the two sides, with no tunnelling, diffusion or count of equivalent paths. Where two fragments meet, a constant is per site, and is to be multiplied by both coverages. The adsorbate's atoms vibrate harmonically on a rigid slab, with imaginary modes and those under 50 cm⁻¹ raised to that, which understates the entropy of what is loosely bound.", "°C": [200, 300, 400], "forward": {"rev-vdW-DF2_zero_point_change_to_the_top_eV": -0.01, "rev-vdW-DF2_prefactor_over_the_top_at_300_°C_per_s": "8.7e+12", "log10_rate_constant_per_s": {"rev-vdW-DF2": [8.6, 9.3, 9.9], "r²SCAN+rVV10": [8.6, 9.4, 10.0], "optB88-vdW": [8.8, 9.6, 10.1], "RPBE": [9.8, 10.4, 10.8], "range": [1.2, 1.1, 0.9], "range_without_RPBE": [0.2, 0.3, 0.2]}}, "backward": {"rev-vdW-DF2_zero_point_change_to_the_top_eV": 0.0, "rev-vdW-DF2_prefactor_over_the_top_at_300_°C_per_s": "2.7e+12", "log10_rate_constant_per_s": {"rev-vdW-DF2": [2.3, 4.1, 5.3], "r²SCAN+rVV10": [1.9, 3.8, 5.1], "optB88-vdW": [2.4, 4.1, 5.4], "RPBE": [3.6, 5.1, 6.2], "range": [1.7, 1.3, 1.1], "range_without_RPBE": [0.5, 0.3, 0.3]}}, "from_the_gas": {"about": "Of an ideal gas that is trapped at every collision, and then either leaves or takes this step, on 15 sites a nm².", "collisions_per_site_and_s_at_10_Pa": [4900.0, 4400.0, 4100.0], "log10_chance_per_collision": {"rev-vdW-DF2": [0.0, 0.0, 0.0], "r²SCAN+rVV10": [0.0, 0.0, 0.0], "optB88-vdW": [0.0, 0.0, 0.0], "RPBE": [0.0, 0.0, 0.0], "range": [0.0, 0.0, 0.0], "range_without_RPBE": [0.0, 0.0, 0.0]}}}, "in_rev-vdW-DF2": {"apart": {"MoCl5*": "Mo to 2 Mo and 2 Si; Cl to 1 Mo and 1 Si (×2); Cl to 1 Mo (×2)", "MoCl4*": "Mo to 2 Mo and 2 Si; Cl to 1 Mo (×4)", "Cl*": "Cl to 1 Mo"}, "along_the_path": {"before": {"eV_against_the_top_on_the_structures_mesh": -0.3, "parting_Mo1–Cl5_Å": 2.59, "bonded": "Mo to 2 Mo and 2 Si; Cl to 1 Mo (×2); Cl to 1 Mo and 1 Si (×2)"}, "top": {"eV_against_the_top_on_the_structures_mesh": 0.0, "parting_Mo1–Cl5_Å": 3.73, "bonded": "Mo to 2 Mo and 2 Si; Cl to 1 Mo (×3); Cl to 1 Mo and 1 Si"}, "after": {"eV_against_the_top_on_the_structures_mesh": -0.15, "parting_Mo1–Cl5_Å": 4.53, "bonded": "Mo to 2 Mo and 2 Si; Cl to 1 Mo (×4)"}}, "at_the_top": {"bonds_to_the_slab_Å": {"Mo1–Si(s)": [2.54, 2.56], "Mo1–Mo(s)": [3.1, 3.11], "Cl2–Mo(s)": [2.45], "Cl3–Si(s)": [2.71], "Cl3–Mo(s)": [2.72], "Cl4–Mo(s)": [2.45], "Cl5–Mo(s)": [2.43]}, "own_bonds_Å": {"Mo1–Cl2": 2.42, "Mo1–Cl3": 2.49, "Mo1–Cl4": 2.43, "Mo1–Cl6": 2.34}, "bader_charge_e": -1.37, "bader_charges_e": {"Mo1": 1.2, "Cl2": -0.52, "Cl3": -0.5, "Cl4": -0.52, "Cl5": -0.55, "Cl6": -0.48}, "work_function_eV": {"clean": 4.45, "with_it": 5.63}, "d_band_centre_of_the_bonded_atoms_when_clean_eV": -0.11, "moment_of_the_cell_μB": 0.99, "largest_move_of_a_slab_atom_Å": 0.14, "wavenumbers_cm-1": "50i 43 62 68 76 86 110 140 149 155 189 230 243 255 258 281 300 357", "structure_Å": "Mo1 0.00 0.00 2.11; Cl2 -1.73 1.67 2.43; Cl3 -1.62 -1.88 2.31; Cl4 1.89 -1.49 2.43; Cl5 2.36 2.88 2.39; Cl6 0.17 0.18 4.43; Si(s) -0.79 -0.96 -0.11; Si(s) 0.97 1.16 0.05; Mo(s) 1.77 -1.40 -0.02; Mo(s) -1.64 1.57 -0.01; Mo(s) -2.48 -2.86 -0.08; Mo(s) 2.64 3.09 -0.02"}}, "run_times": ["a search for a fragment's poses with the learned potential PET-MAD (90 atoms): 1,085 s on 16 vCPUs (Intel Xeon).", "a search for a step's saddles with the learned potential PET-MAD (90 atoms): 757 s on 16 vCPUs (AMD EPYC).", "rev-vdW-DF2 search for a saddle and its ends in our DFT code, with the learned potential PET-MAD choosing the steps, 2 runs (90 atoms): 450 to 617 s each on 16 vCPUs (AMD EPYC).", "rev-vdW-DF2 relaxation of a slab in our DFT code (84 atoms): 23 s on 16 vCPUs (AMD EPYC).", "rev-vdW-DF2 single point on a slab in our DFT code, with a search for lower electronic states, 3 runs (84 to 90 atoms): 23 to 669 s each on 16 vCPUs (AMD EPYC, Intel Xeon).", "r²SCAN+rVV10 single point on a slab in our DFT code, with a search for lower electronic states, 2 runs (84 to 90 atoms): 89 to 463 s each on 16 vCPUs (AMD EPYC).", "optB88-vdW single point on a slab in our DFT code, with a search for lower electronic states, 2 runs (84 to 90 atoms): 34 to 659 s each on 16 vCPUs (AMD EPYC, Intel Xeon).", "RPBE single point on a slab in our DFT code, with a search for lower electronic states, 2 runs (84 to 90 atoms): 37 to 171 s each on 16 vCPUs (AMD EPYC).", "searches for saddles and their ends with a learned potential, and not DFT (90 atoms): 31 s on one shared H100.", "rev-vdW-DF2 force constants of an adsorbate by finite differences in our DFT code (90 atoms): 1,419 s on 16 vCPUs (Intel Xeon)."]}